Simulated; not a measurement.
{"formula": "ZrSiO4", "space_group": "I4_1/amd", "property": "the electronic and static permittivities, Born charges and optical vibrations at Γ", "method": {"name": "the dielectric response, starting from the crystal as relaxed in PBE0", "program": "our DFT code", "run_in": "PBE0", "as_run": ["Our DFT code calculated the response to a field and the vibrations at Γ by perturbation theory in PBE0, for the relaxed crystal."], "by_quantity": ["birefringence: PBE0, of the electrons alone, at long wavelengths; in size", "refractive index: PBE0, of the electrons alone, at long wavelengths"], "in_general": "Perturbation theory gives the electronic permittivity and, except in most magnets, the Born charges. Where it can't take the ground state's functional, another stands in. Harmonic vibrations give the ions' part. Against measurements, r²SCAN's electronic permittivity was typically 5% off (HSE06's 2%), at worst 31% high or 66% low, and the top frequency 3%. Across 120 crystals, r²SCAN's static permittivity was typically 4% off below 20, and 21% above. Our DFT code gives the electrons' response and force constants. A repeat uses VASP. Our own scripts take slopes where runs give only forces or Berry phases, impose symmetry and sum rules, find the modes, and apply Gonze and Lee's formulas."}, "notes": ["Our DFT code calculated the response to a field and the vibrations at Γ by perturbation theory in PBE0, for the relaxed crystal."], "values": {"electronic_permittivity": 3.66, "static_permittivity": 12.0, "refractive_index": 1.913, "birefringence": 0.055, "lowest_optical_vibration_at_Γ_in_cm⁻¹": 146, "highest_vibration_at_Γ_without_the_longitudinal_shift_in_cm⁻¹": 1018, "highest_vibration_at_Γ_with_the_longitudinal_shift_in_cm⁻¹": 1111}, "structure": {"origin_choice": 2, "cell": {"a": 6.613, "c": 5.97}, "sites": [["Zr", "4a", 0, 0.75, 0.125], ["Si", "4b", 0, 0.25, 0.375], ["O", "16h", 0, 0.0662, 0.1952]], "relaxed_in": "PBE0", "starting_structure": "a measured one from the Crystallography Open Database"}, "notes_on_the_results": {"notes": ["Electronic permittivity ε∞, with the ions held: 3.59 in the plane of a and b and 3.80 along c, with a mean of 3.66. Well below the gap and above the vibrations, the mean gives a refractive index of 1.913, and the birefringence is 0.055, with the higher index for a field along c.", "Born charges in e, as means over directions: Zr +5.14, Si +3.58 (principal values +3.20, +3.20 and +4.33), O −2.18 (principal values −3.18, −2.19 and −1.16).", "Static permittivity, with the ions free and the cell held: 12.2 in the plane of a and b and 11.7 along c, with a mean of 12.0. Of the 8.39 that the ions add to the mean, 4.45 comes from the vibration at 272 cm⁻¹ (kinetic energy 48% Zr and 45% O), 2.22 from that at 328 cm⁻¹ (55% O and 43% Zr) and 0.83 from that at 873 cm⁻¹ (62% O and 38% Si). The polar vibrations' mean frequency, weighted by what each adds and taken over inverse squares, is 313 cm⁻¹.", "Optical vibrations at Γ, without the longitudinal shift, run from 146 to 1018 cm⁻¹, and number 33. The lowest one's kinetic energy is 100% O, and the highest one's 64% O and 36% Si. With the field that a long polar wave brings, the highest frequency in any direction is 1111 cm⁻¹, and that vibration's kinetic energy is 53% O and 47% Si."]}, "run_times": {"this_calculation": ["Our DFT code, PBE0 DFPT Γ-point phonons with their ground state (12 atoms, 4×4×4 k-mesh): 7.3 min on 16 vCPUs (AMD EPYC).", "Our DFT code, PBE0 single point (12 atoms, 3×3×3 k-mesh): 6 s on 16 vCPUs (Intel Xeon).", "Our DFT code, PBE0 DFPT permittivity and Born charges with their ground state (12 atoms, 3×3×3 k-mesh): 2.7 min on 16 vCPUs (Intel Xeon).", "Together these used 2.7 vCPU-hours."]}}